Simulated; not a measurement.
{"formula": "Gd2Ni2In", "space_group": "Cmmm", "property": "plasma frequency and Fermi velocity", "method": {"name": "r²SCAN", "program": "The DFT code and BoltzTraP2 26.3.1", "known_error": "In our tests on 28 metals, its plasma frequencies missed the measured ones by 13% in the median and were mostly too high, most of all in the magnets Fe and FeSn, at 1.7 and 2.6 times the measured."}, "notes": ["BoltzTraP2 interpolated the bands from 454 irreducible k-points. The sums over the Fermi surface are at 300 K, without spin–orbit coupling. The plasma frequency is Drude's, unscreened. All electrons are taken to have one mean free path λ, which isn't calculated. Correlations that make electrons heavier are left out.", "These are the figures of the magnetic order that is given, and can change much with that order.", "The remaining notes are on the crystal's structure and ground state.", "r²SCAN can choose the wrong magnetic order in a metal."], "caution": "The crystal's structure or ground state is in some doubt; see the notes after the results.", "structure": {"cell": {"a": 3.902, "b": 14.232, "c": 3.727}, "sites": [["Gd", "4i", 0, 0.1375, 0], ["Ni", "4j", 0, 0.3004, 0.5], ["In", "2c", 0.5, 0, 0.5]], "relaxed_in": "r²SCAN", "starting_structure": "a calculated one from the Materials Project"}, "values": {"plasma_frequency_eV": 3.75, "rms_fermi_velocity_1e5_m_per_s": 4.35, "resistivity_times_mean_free_path_1e-16_ohm_m2": 16.4, "lowest_plasma_frequency_eV": 2.65, "highest_plasma_frequency_eV": 4.42, "resistivity_times_mean_free_path_along_best_axis_1e-16_ohm_m2": 11.9, "resistivity_times_mean_free_path_along_worst_axis_1e-16_ohm_m2": 28.9}, "ground_state": {"method": "r²SCAN", "program": "dft", "energy_above_hull_meV_per_atom": 0, "magnetic_order": "antiferromagnetic"}, "notes_on_the_results": {"notes": ["The plasma frequency is 4.42 eV along a, 3.96 along c and 2.65 along b, with a root mean square of 3.75. On their own k-mesh, these sums have 0.59 states per eV and atom at the Fermi level.", "The resistivity times λ is 11.9 × 10⁻¹⁶ Ω m² along a, 15.5 along c and 28.9 along b, with a harmonic mean of 16.4.", "The remaining notes are on the crystal's structure and ground state.", "Learned potentials relaxed some other structures of this formula and put them higher, and DFT didn't calculate them, so one may still be lower."]}, "run_times": {"this_property": ["r²SCAN single point with band energies, 5 runs (10 atoms, 480 k-points, spin-polarised): from 29 s (bands at 77 k-points) to 58 s (bands at 454 k-points) on 16 vCPUs (AMD EPYC), summing to 3.8 min.", "BoltzTraP2, band interpolation and Boltzmann transport, 3 runs (10 atoms, 16 bands): from 4 s (77 irreducible k-points) to 5 s (454 irreducible k-points) on 4 vCPUs (AMD EPYC), summing to 14 s.", "Together these used 61 vCPU-minutes."]}}